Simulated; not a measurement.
{"material": "amorphous Ga₀.₉Ta₀.₁O₁.₆ on Ge", "family": "amorphous insulators on silicon, germanium and other cubic channels", "design": {"channel": "Ge", "host": "Ga", "guest": "Ta", "share": 0.1, "nitrogen": 0}, "what": "one cell of amorphous Ga₀.₉Ta₀.₁O₁.₆", "formula": "Ga41Ta5O74", "method": "Quenched from the melt with the learned potential PET-MAD, which also gave the vibrations, and relaxed with its cell in r²SCAN (our DFT code). The gap with vibrations is from one snapshot, so its difference from the gap at rest is noisy. A gap is at Γ. It passes over one filled level for every 20 anions, and up to as many empty ones that are spread over fewer than ten atoms. The optical permittivity is from r²SCAN in VASP.", "check_against_measurements": {"summary": "This method failed its check, against internal photoemission from one group on 12 channels and photoemission from seven groups on silicon. Between channels, a change in the insulator's conduction edge over the channel's valence edge was 0.68 eV off (root mean square), where 0.5 was allowed and predicting no change gives 0.70. A change of insulator was 0.69 eV off for electrons, against 0.64, and 0.87 for holes, against 0.92. Without silica, both were about twice as far off as predicting no change. Against internal photoemission, the conduction edges of insulators other than silica lay 0.5 eV too low on silicon, on average, and 0.5 eV too high on germanium. Barriers for holes were 0.7 eV too high on average, and Al₂O₃'s and HfO₂'s on silicon 0.9 to 2.3 eV too high. Nine of the alloy channels weren't compared, SiGe among them. The channel's gap, which the barrier for electrons subtracts, is unchecked, as are the density, the permittivity and the bonds.", "properties": {}}, "caveats": ["By our own rule, a cell is partly crystallised if its cations' strongest Bragg peak is over half a perfect crystal's. Glassy ones have 0.15 to 0.4 of it, and some lie between.", "The hybrid's gaps of these glasses can miss those of real films by about 2 eV either way. Silica's is 9.9 eV against a measured 8.9 (Afanas'ev and Stesmans, 2000)."], "quench_ps": 15.0, "partly_crystallised": false, "density_g_cm3": 5.46, "optical_permittivity_zz": 3.508, "gap_ev": {"r2scan": 3.013, "hse06": 4.163, "dielectric_dependent_pbe0": 5.256, "dielectric_dependent_pbe0_with_vibrations": 5.026}, "cations": {"Ga": {"anions_around": 4.512, "median_bond_angstrom": 1.888}, "Ta": {"anions_around": 5.6, "median_bond_angstrom": 1.973}}, "largest_force_left_ev_angstrom": 0.032, "structure_from_learned_potential": {"lattice_angstrom": [[11.474, 0.0, 0.0], [0.0, 11.474, 0.0], [0.0, 0.0, 11.474]], "sites_fractional": [["O", 0.9382, 0.4953, 0.546], ["O", 0.5221, 0.2682, 0.87], ["O", 0.7313, 0.4595, 0.7038], ["O", 0.3181, 0.1862, 0.6544], ["O", 0.202, 0.6054, 0.1154], ["O", 0.743, 0.6846, 0.5728], ["O", 0.1691, 0.7541, 0.4992], ["Ga", 0.7211, 0.048, 0.0564], ["O", 0.3555, 0.1167, 0.9057], ["O", 0.5574, 0.4744, 0.8464], ["O", 0.9702, 0.6511, 0.3816], ["O", 0.7205, 0.0594, 0.8898], ["O", 0.9888, 0.9263, 0.4277], ["O", 0.1432, 0.3554, 0.5875], ["Ga", 0.0643, 0.7846, 0.3837], ["O", 0.3157, 0.3829, 0.7644], ["Ga", 0.5305, 0.9793, 0.4148], ["Ga", 0.2727, 0.9838, 0.9573], ["O", 0.8034, 0.8937, 0.3089], ["Ta", 0.7352, 0.8076, 0.1898], ["O", 0.4613, 0.8877, 0.3028], ["Ga", 0.0786, 0.1686, 0.1333], ["Ga", 0.8943, 0.0291, 0.5142], ["Ga", 0.6703, 0.0867, 0.6082], ["Ga", 0.7724, 0.5729, 0.0525], ["Ta", 0.6234, 0.7812, 0.6089], ["Ga", 0.5182, 0.1027, 0.8797], ["O", 0.76, 0.506, 0.4143], ["O", 0.0251, 0.1228, 0.5233], ["Ga", 0.1614, 0.4466, 0.1425], ["Ga", 0.0401, 0.4607, 0.6607], ["Ga", 0.6031, 0.6299, 0.8443], ["O", 0.1408, 0.2109, 0.8513], ["O", 0.1819, 0.1908, 0.3894], ["Ta", 0.9217, 0.5011, 0.344], ["Ta", 0.3214, 0.3696, 0.6031], ["Ga", 0.4734, 0.8358, 0.0365], ["O", 0.0168, 0.5233, 0.1987], ["O", 0.7778, 0.1246, 0.4542], ["O", 0.9366, 0.1801, 0.8487], ["Ga", 0.597, 0.3549, 0.7391], ["O", 0.5593, 0.0716, 0.0362], ["Ga", 0.9396, 0.9426, 0.227], ["O", 0.7975, 0.4393, 0.2187], ["O", 0.3726, 0.3085, 0.4354], ["Ga", 0.5004, 0.1376, 0.1699], ["O", 0.6883, 0.8383, 0.7562], ["O", 0.042, 0.6945, 0.9609], ["O", 0.64, 0.7126, 0.2761], ["Ga", 0.7211, 0.1725, 0.3132], ["Ga", 0.0331, 0.318, 0.9089], ["O", 0.5041, 0.7507, 0.497], ["Ga", 0.8297, 0.3304, 0.0867], ["Ga", 0.0485, 0.6727, 0.1263], ["O", 0.2034, 0.9299, 0.3429], ["O", 0.2591, 0.4352, 0.2846], ["O", 0.4249, 0.7196, 0.1442], ["O", 0.3882, 0.4651, 0.0297], ["Ga", 0.7846, 0.5319, 0.5724], ["O", 0.989, 0.3558, 0.3711], ["O", 0.3211, 0.5155, 0.5374], ["Ga", 0.6488, 0.465, 0.2965], ["Ga", 0.339, 0.786, 0.5067], ["O", 0.4948, 0.6935, 0.941], ["O", 0.1337, 0.5707, 0.7282], ["O", 0.5241, 0.6919, 0.7173], ["O", 0.6304, 0.5, 0.0825], ["Ga", 0.3497, 0.5281, 0.3765], ["Ga", 0.1479, 0.7191, 0.6534], ["O", 0.818, 0.0239, 0.6572], ["O", 0.0392, 0.8081, 0.2179], ["O", 0.5027, 0.36, 0.6076], ["O", 0.1229, 0.0541, 0.0323], ["O", 0.9756, 0.2669, 0.0582], ["Ga", 0.2913, 0.2294, 0.8138], ["O", 0.3442, 0.9361, 0.0949], ["O", 0.6976, 0.2269, 0.6968], ["Ga", 0.8157, 0.4622, 0.8488], ["O", 0.017, 0.7791, 0.7114], ["Ga", 0.3253, 0.9604, 0.2502], ["O", 0.3027, 0.7669, 0.6711], ["O", 0.1574, 0.9398, 0.8499], ["Ga", 0.1075, 0.0461, 0.3924], ["O", 0.7631, 0.1881, 0.1544], ["O", 0.8365, 0.9472, 0.0997], ["O", 0.7433, 0.3224, 0.9284], ["Ta", 0.5284, 0.3947, 0.0012], ["O", 0.5976, 0.0721, 0.2853], ["Ga", 0.144, 0.5777, 0.8932], ["O", 0.96, 0.4098, 0.7904], ["O", 0.9321, 0.9394, 0.8787], ["Ga", 0.3508, 0.6221, 0.0427], ["O", 0.6403, 0.9342, 0.5293], ["Ga", 0.0398, 0.8225, 0.8593], ["O", 0.8395, 0.6929, 0.1305], ["O", 0.1297, 0.4386, 0.9705], ["O", 0.0129, 0.0824, 0.2549], ["O", 0.4035, 0.8896, 0.8922], ["O", 0.2802, 0.6622, 0.8988], ["O", 0.628, 0.8655, 0.0779], ["O", 0.6345, 0.309, 0.3542], ["Ga", 0.5259, 0.2828, 0.4655], ["Ga", 0.4805, 0.7154, 0.2999], ["Ga", 0.0488, 0.0668, 0.8843], ["Ga", 0.7978, 0.9402, 0.7965], ["O", 0.3348, 0.6885, 0.3666], ["Ga", 0.4147, 0.0667, 0.6207], ["O", 0.1881, 0.2821, 0.1572], ["O", 0.3622, 0.1264, 0.2482], ["Ga", 0.2834, 0.2696, 0.294], ["O", 0.5351, 0.1292, 0.512], ["O", 0.5351, 0.049, 0.7268], ["O", 0.5061, 0.5309, 0.3247], ["Ga", 0.0702, 0.2679, 0.4739], ["Ga", 0.7836, 0.1979, 0.8298], ["O", 0.5201, 0.2878, 0.1247], ["O", 0.754, 0.6138, 0.8915], ["Ga", 0.3881, 0.7497, 0.8084], ["O", 0.8817, 0.4689, 0.0043], ["O", 0.3866, 0.9527, 0.5147]]}, "structure_after_r2scan": {"lattice_angstrom": [[11.714, 0.043, -0.02], [0.043, 11.456, 0.002], [-0.02, 0.002, 11.211]], "sites_fractional": [["O", 0.9332, 0.4929, 0.543], ["O", 0.5218, 0.2707, 0.8739], ["O", 0.7292, 0.4604, 0.7011], ["O", 0.3172, 0.1895, 0.6552], ["O", 0.2082, 0.606, 0.1174], ["O", 0.7403, 0.6852, 0.5666], ["O", 0.1684, 0.7476, 0.4938], ["Ga", 0.7131, 0.0399, 0.0555], ["O", 0.351, 0.1191, 0.9083], ["O", 0.562, 0.4764, 0.8527], ["O", 0.9646, 0.652, 0.3813], ["O", 0.7243, 0.0567, 0.8893], ["O", 0.9931, 0.9267, 0.4435], ["O", 0.1458, 0.3603, 0.5866], ["Ga", 0.0543, 0.7843, 0.3895], ["O", 0.3142, 0.3855, 0.7702], ["Ga", 0.5261, 0.9812, 0.4144], ["Ga", 0.2712, 0.9822, 0.9534], ["O", 0.8162, 0.8947, 0.3107], ["Ta", 0.7372, 0.8086, 0.1963], ["O", 0.4572, 0.8913, 0.3012], ["Ga", 0.0802, 0.1664, 0.1334], ["Ga", 0.8922, 0.0327, 0.5154], ["Ga", 0.6683, 0.0876, 0.6049], ["Ga", 0.7757, 0.5623, 0.0611], ["Ta", 0.6232, 0.781, 0.6075], ["Ga", 0.5093, 0.1062, 0.8793], ["O", 0.7594, 0.5082, 0.4049], ["O", 0.0172, 0.1298, 0.5243], ["Ga", 0.1639, 0.4459, 0.1434], ["Ga", 0.0402, 0.4645, 0.6568], ["Ga", 0.6063, 0.6333, 0.8474], ["O", 0.1379, 0.2124, 0.8496], ["O", 0.1807, 0.1885, 0.3921], ["Ta", 0.9219, 0.5006, 0.3402], ["Ta", 0.3215, 0.3728, 0.605], ["Ga", 0.4751, 0.8398, 0.039], ["O", 0.023, 0.5258, 0.1963], ["O", 0.7731, 0.1244, 0.455], ["O", 0.9376, 0.1804, 0.8379], ["Ga", 0.5985, 0.3558, 0.7415], ["O", 0.5539, 0.069, 0.0337], ["Ga", 0.9416, 0.9425, 0.2147], ["O", 0.8065, 0.4299, 0.2151], ["O", 0.3716, 0.3065, 0.4372], ["Ga", 0.4962, 0.1342, 0.1705], ["O", 0.6911, 0.833, 0.7589], ["O", 0.0502, 0.6962, 0.9609], ["O", 0.6396, 0.7271, 0.2903], ["Ga", 0.7164, 0.1725, 0.3113], ["Ga", 0.0315, 0.3201, 0.9064], ["O", 0.5016, 0.753, 0.4963], ["Ga", 0.8324, 0.3212, 0.083], ["Ga", 0.0604, 0.6739, 0.1282], ["O", 0.202, 0.9323, 0.3465], ["O", 0.264, 0.4342, 0.2824], ["O", 0.4326, 0.7197, 0.1472], ["O", 0.3905, 0.4681, 0.0342], ["Ga", 0.7821, 0.5323, 0.5667], ["O", 0.9969, 0.3597, 0.367], ["O", 0.3228, 0.5178, 0.5368], ["Ga", 0.6477, 0.4643, 0.2869], ["Ga", 0.3365, 0.789, 0.504], ["O", 0.4966, 0.6975, 0.9411], ["O", 0.1377, 0.5688, 0.726], ["O", 0.526, 0.6915, 0.7162], ["O", 0.6317, 0.4939, 0.1011], ["Ga", 0.353, 0.5304, 0.373], ["Ga", 0.152, 0.7172, 0.6514], ["O", 0.813, 0.0228, 0.658], ["O", 0.0399, 0.8087, 0.218], ["O", 0.5002, 0.3621, 0.6109], ["O", 0.1216, 0.0506, 0.0303], ["O", 0.9765, 0.2613, 0.0555], ["Ga", 0.2853, 0.2323, 0.8164], ["O", 0.3395, 0.9325, 0.0944], ["O", 0.6942, 0.2268, 0.6951], ["Ga", 0.8163, 0.4609, 0.8463], ["O", 0.0204, 0.7739, 0.7073], ["Ga", 0.3206, 0.9613, 0.2525], ["O", 0.3031, 0.7654, 0.6695], ["O", 0.1578, 0.9411, 0.8421], ["Ga", 0.1039, 0.045, 0.3976], ["O", 0.7605, 0.182, 0.1507], ["O", 0.8331, 0.9418, 0.094], ["O", 0.7468, 0.319, 0.9251], ["Ta", 0.5264, 0.3958, 0.0066], ["O", 0.5971, 0.07, 0.2835], ["Ga", 0.1509, 0.5778, 0.8936], ["O", 0.9599, 0.413, 0.7865], ["O", 0.9361, 0.9386, 0.8745], ["Ga", 0.3538, 0.6256, 0.0468], ["O", 0.6362, 0.9352, 0.5285], ["Ga", 0.0438, 0.8236, 0.8562], ["O", 0.8313, 0.6857, 0.1419], ["O", 0.1312, 0.438, 0.97], ["O", 0.0119, 0.0796, 0.2547], ["O", 0.4031, 0.8917, 0.889], ["O", 0.285, 0.6615, 0.8984], ["O", 0.6285, 0.8697, 0.0824], ["O", 0.6323, 0.3104, 0.3519], ["Ga", 0.5238, 0.2872, 0.4647], ["Ga", 0.4837, 0.7188, 0.308], ["Ga", 0.0481, 0.068, 0.8785], ["Ga", 0.7986, 0.9363, 0.7988], ["O", 0.3367, 0.6908, 0.3645], ["Ga", 0.4138, 0.0713, 0.6199], ["O", 0.1864, 0.2797, 0.1576], ["O", 0.3612, 0.1254, 0.2498], ["Ga", 0.2821, 0.2672, 0.296], ["O", 0.532, 0.1319, 0.51], ["O", 0.5329, 0.0514, 0.7272], ["O", 0.5084, 0.5334, 0.3285], ["Ga", 0.0716, 0.2699, 0.4749], ["Ga", 0.786, 0.193, 0.8256], ["O", 0.5137, 0.2853, 0.1278], ["O", 0.7519, 0.6095, 0.8986], ["Ga", 0.3914, 0.7492, 0.8072], ["O", 0.8838, 0.4637, 0.0017], ["O", 0.3862, 0.954, 0.516]]}, "run_times": ["r²SCAN and HSE06 on the channel's crystal in our DFT code (8 atoms): 44 s on 16 vCPUs (Intel Xeon).", "melt, quench and vibrations of the glass with PET-MAD, 6 runs (120 atoms): 2,611 to 5,065 s each on 4 vCPUs (AMD EPYC).", "r²SCAN relaxation of the glass in our DFT code, 6 runs (120 atoms): 136 to 478 s each on 16 vCPUs (AMD EPYC, Intel Xeon).", "levels of the glass in our DFT code, once with HSE06 and twice with dielectric-dependent PBE0, 6 runs (120 atoms): 366 to 683 s each on 16 vCPUs (AMD EPYC).", "melt and quench of the insulator on the channel with PET-MAD, 10 runs (250 atoms): 560 to 2,364 s each on 16 vCPUs (AMD EPYC, Intel Xeon).", "r²SCAN relaxation of the stack in our DFT code, 10 runs (250 atoms): 265 to 621 s each on 16 vCPUs (AMD EPYC, Intel Xeon)."]}